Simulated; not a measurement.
{"molecule": "Ti(OtBu)2", "what": "How bis(tert-butoxo)titanium ionises, takes up an electron and breaks into ions, in the gas", "formula": "C8H18O2Ti", "ligands": {"OtBu": "tert-butoxo"}, "about": "Each species is calculated as one molecule in vacuum, in its lowest form found. Molecules are chosen to fill series, and some have never been made.", "series": ["The ions of M(OtBu)2, in the gas", "The ions of TiX2, in the gas", "The ions of Ti(OtBu)ₙ, in the gas", "Ions by the loss of OtBu from M(OtBu)2, in the gas", "Ions by the loss of X from TiX2, in the gas", "Ions by the loss of OtBu from Ti(OtBu)ₙ, in the gas"], "method": {"program": "PySCF 2.15.1, with density fitting. Our own code converges most of its orbitals, by direct minimisation, moves the atoms, and does some of its sums in a faster order.", "structures": "Relaxed in ωB97X-D3(BJ) and def2-TZVP (def2-SVP on C and H past 12 atoms), with core potentials beyond Kr, and with diffuse s and p functions for an anion. Differences of its forces gave the harmonic vibrations. Hirshfeld's charges and spins rest on spherical, spin-restricted Hartree–Fock atoms in their ground configurations, with fractional fillings.", "search": "A neutral's shapes, conformers and spins were searched with the learned potential OrbMol-v2, and then with DFT. Each ion was relaxed in its likely spins, first in def2-SVP, from the neutral's structure, from forms that the potential proposed and, with up to 8 atoms, from stretched and bent ones. It's the lowest form that any start reached, even if its bonds changed. Other isomers weren't searched for, and may lie lower. For Ti(OtBu)⁺, a low form with other bonds that the search had passed over was then tried in ωB97M-V. Whatever its spin, such a further form is given only if, with the shared terms, it's over 0.05 eV below the first in ωB97M-V, and below it in another functional too.", "energies": "Differences of single points on those structures, with all electrons and scalar relativity (X2C), in x2c-TZVPPall with diffuse s, p and d functions (on H, x2c-TZVPall with a diffuse s). Each electronic state is the lowest found in ωB97X-D3(BJ), and the other methods start from it. Open shells are unrestricted, and so is a singlet where that was found to lower it. The main method is ωB97M-V, whose VV10 term is added after convergence, and B2GP-PLYP is a double hybrid. Each species has the spin that is lowest in ωB97M-V, unless all three other functionals put another lower. PBE0, and r²SCAN more so, tend to spread a hole or an extra electron too widely, which makes such ions too stable. An anion counts only if it holds its electron, in ωB97M-V and at its own structure, since the energy of one that doesn't depends on the basis.", "shared_terms": "Every method's value includes the same spin–orbit shift, from two-component X2C with Boettger's screening, in a split-valence basis, with 30% exact and 70% non-collinear Slater exchange, whose spin part is scaled where a transition metal's spin would otherwise change. In tests that scaling itself lowered a state by up to 0.14 eV (2% of an ionisation energy), and which states had it isn't recorded. The shift can also miss much of a degenerate level's lowering, which matters most in small radicals of heavy metals. Adiabatic values and thresholds are for 0 K, with the same unscaled zero-point energies. Vertical ones have none. An affinity is positive where the anion lies below the neutral.", "neutrals_whose_search_was_refined_in_PBE0-D3(BJ)_in_dft": ["Ti(OtBu)2", "OtBu"]}, "checks_against_measurements": ["On 24 measured vertical ionisation energies of transition metals' compounds (d⁰ and d¹⁰ halides and oxides, metallocenes and two carbonyls), ωB97M-V is off by a mean of 0.22 eV (2.3%), which passes the limit of 5% that was set beforehand, as do its trends. It had no case like this one, so this counts as unchecked.", "On 23 measured adiabatic ionisation energies of transition metals' compounds (small oxides, carbonyls, Cp compounds and three monofluorides), ωB97M-V is off by a mean of 0.22 eV (2.9%), which passes the limit of 5% that was set beforehand, as do its trends. It had no case like this one, so this counts as unchecked.", "On 36 measured adiabatic electron affinities of transition metals' compounds (mostly oxides and carbonyls, with only two halides), ωB97M-V is off by a mean of 0.20 eV (9.8%), which passes the limit of 12% that was set beforehand, as do its trends. It had no case like this one, so this counts as unchecked.", "On 14 measured vertical detachment energies (two thirds of them of metal halides' closed-shell anions), ωB97M-V is off by a mean of 0.13 eV (2.7%), but that is too few to judge. It gave no value for 1 more. Its mean signed error is -2.0%, and its largest is 0.22 eV. Its differences between related molecules are 17% off, and 5 of the 5 that are clearly not zero have the right sign. The other methods' mean errors are PBE0-D3(BJ) 11.1% on 14, r²SCAN-D4 15.0% on 14, B2GP-PLYP-D3(BJ) 5.4% on 14, CCSD(T) 1.2% on 14.", "On 16 measured thresholds of dissociative ionisation (of halomethanes, three hydrides and three carbonyls), ωB97M-V is off by a mean of 0.25 eV (2.1%), which passes the limit of 3% that was set beforehand, as do its trends. It had no case like this one, so this counts as unchecked.", "Vertical affinities and the other thresholds have no check of their own."], "check_of_the_search": "120 of these molecules, of up to 25 atoms, were drawn at random and calculated again from other starts, with twice the search. Of 63 main-group ones, 59 kept their ionisation energies and adiabatic affinity within 0.05 eV (about 0.5% of an ionisation energy), and in 1 a value changed by over 0.2 eV or only one search found the ion. Of 57 with a transition metal, 54 kept their ionisation energies and adiabatic affinity within 0.05 eV (about 0.5% of an ionisation energy), and in none a value changed by over 0.2 eV or only one search found the ion.", "check_in_a_second_code": "Psi4 1.11 repeated ωB97M-V's single points for 56 small molecules drawn at random, from its own first guess and with no search for the electronic state. Of 99 adiabatic ionisation energies and affinities, 88 agree within 0.02 eV (about 0.2% of an ionisation energy, or 1% of an affinity), and 9 differ by over 0.1 eV. In 8 of those Psi4's total energies are the higher, as they would be if it stopped in a higher state. The median difference is 0.3 meV. ", "doubts": ["Some of these results are doubtful; see the notes after them."], "ionisation": {"vertical_ionisation_energy": {"eV": {"ωB97M-V": 6.32, "PBE0-D3(BJ)": 6.32, "r²SCAN-D4": 6.32, "B2GP-PLYP-D3(BJ)": 6.27}, "agreement": "They agree on its sign, and span 0.05 eV (1% of ωB97M-V's).", "of_which_eV": {"spin–orbit": 0.0}}, "adiabatic_ionisation_energy": {"eV": {"ωB97M-V": 6.08, "PBE0-D3(BJ)": 6.06, "r²SCAN-D4": 5.96, "B2GP-PLYP-D3(BJ)": 6.05}, "agreement": "They agree on its sign, and span 0.12 eV (2% of ωB97M-V's).", "of_which_eV": {"zero-point": 0.02, "spin–orbit": 0.0}}, "the_ion's_relaxation_from_the_neutral's_structure_in_ωB97M-V_eV": -0.26, "the_orbital_that_is_emptied_in_ωB97M-V": {"percent_on": {"Ti 4s": 50, "Ti 3d": 46}, "rms_radius_Å": 1.6, "without_that_electron_it_is_a": "doublet"}}, "attachment": {"vertical_electron_affinity": {"eV": {"ωB97M-V": 0.59, "PBE0-D3(BJ)": 0.37, "r²SCAN-D4": 0.35, "B2GP-PLYP-D3(BJ)": 0.37}, "agreement": "They agree on its sign, and span 0.24 eV (41% of ωB97M-V's).", "of_which_eV": {"spin–orbit": 0.0}}, "adiabatic_electron_affinity": {"eV": {"ωB97M-V": 0.69, "PBE0-D3(BJ)": 0.44, "r²SCAN-D4": 0.41, "B2GP-PLYP-D3(BJ)": 0.47}, "agreement": "They agree on its sign, and span 0.28 eV (41% of ωB97M-V's).", "of_which_eV": {"zero-point": 0.05, "spin–orbit": 0.0}}, "anion's_vertical_detachment_energy": {"eV": {"ωB97M-V": 0.69, "PBE0-D3(BJ)": 0.45, "r²SCAN-D4": 0.43, "B2GP-PLYP-D3(BJ)": 0.49}, "agreement": "They agree on its sign, and span 0.26 eV (38% of ωB97M-V's).", "of_which_eV": {"spin–orbit": 0.0}}, "the_ion's_relaxation_from_the_neutral's_structure_in_ωB97M-V_eV": -0.05, "the_extra_electron's_orbital_in_the_relaxed_anion_in_ωB97M-V": {"percent_on": {"Ti 4s": 59, "Ti 3d": 32, "beyond the free atoms' filled and partly filled shells": 6}, "rms_radius_Å": 2.4, "without_that_electron_it_is_a": "triplet"}}, "breaking": {"a_threshold_is": "The least energy that an electron has to bring, for two parts at rest in their lowest forms. An ion can appear later than that, since no barrier or rate of breaking is calculated, and attachment happens only at the molecule's resonances, which aren't calculated either. A negative threshold means that the step gives out energy. To break a bond into neutrals or an ion pair, an electron usually has to excite the molecule first, which can take several eV more than the energy given. Only the breaks that are listed were calculated, and another, such as one within a ligand or the loss of H2 or HX, may need less.", "breaks": [{"parts": [{"species": "Ti(OtBu)", "name": "(tert-butoxo)titanium", "spins": {"Ti(OtBu)": "doublet", "Ti(OtBu)⁺": "triplet", "Ti(OtBu)⁻": "triplet"}, "in_ωB97M-V_eV": {"adiabatic ionisation energy": 5.95, "adiabatic electron affinity": 0.73}}, {"species": "OtBu", "name": "tert-butoxyl radical", "spins": {"OtBu": "doublet", "OtBu⁺": "singlet", "OtBu⁻": "singlet"}, "in_ωB97M-V_eV": {"adiabatic ionisation energy, to OtBu⁺ (rearranged)": 5.83, "adiabatic electron affinity": 1.78}, "notes": ["OtBu⁺ has 1 stretched or broken C–C bond (2.40 Å) and 1 new C–O contact at a bonding distance (1.47 Å).", "In the search's def2-SVP, the lowest form with the neutral's bonds is a triplet 3.6 eV higher, which may not be a minimum."]}], "thresholds": [{"bond dissociation energy at 0 K": "Ti(OtBu)2 → Ti(OtBu) + OtBu", "eV": {"ωB97M-V": 4.94, "PBE0-D3(BJ)": 5.08, "r²SCAN-D4": 5.21, "B2GP-PLYP-D3(BJ)": 5.29}, "agreement": "They agree on its sign, and span 0.35 eV (7% of ωB97M-V's).", "of_which_eV": {"zero-point": -0.08, "spin–orbit": 0.0}}, {"dissociative ionisation": "e⁻ + Ti(OtBu)2 → Ti(OtBu)⁺ + OtBu + 2 e⁻", "eV": {"ωB97M-V": 10.89, "PBE0-D3(BJ)": 10.8, "r²SCAN-D4": 10.77, "B2GP-PLYP-D3(BJ)": 11.05}, "agreement": "They agree on its sign, and span 0.28 eV (3% of ωB97M-V's).", "of_which_eV": {"zero-point": -0.08, "spin–orbit": 0.0}, "dissociation_energy_of_Ti(OtBu)2⁺_into_these_in_ωB97M-V_eV": 4.81}, {"dissociative ionisation": "e⁻ + Ti(OtBu)2 → Ti(OtBu) + OtBu⁺ (rearranged) + 2 e⁻", "eV": {"ωB97M-V": 10.77, "PBE0-D3(BJ)": 10.99, "r²SCAN-D4": 11.14, "B2GP-PLYP-D3(BJ)": 11.1}, "agreement": "They agree on its sign, and span 0.37 eV (3% of ωB97M-V's).", "of_which_eV": {"zero-point": -0.04, "spin–orbit": 0.0}, "dissociation_energy_of_Ti(OtBu)2⁺_into_these_in_ωB97M-V_eV": 4.69}, {"dissociative attachment": "e⁻ + Ti(OtBu)2 → Ti(OtBu)⁻ + OtBu", "eV": {"ωB97M-V": 4.21, "PBE0-D3(BJ)": 4.27, "r²SCAN-D4": 4.36, "B2GP-PLYP-D3(BJ)": 4.55}, "agreement": "They agree on its sign, and span 0.34 eV (8% of ωB97M-V's).", "of_which_eV": {"zero-point": -0.12, "spin–orbit": 0.0}, "dissociation_energy_of_Ti(OtBu)2⁻_into_these_in_ωB97M-V_eV": 4.89}, {"dissociative attachment": "e⁻ + Ti(OtBu)2 → Ti(OtBu) + OtBu⁻", "eV": {"ωB97M-V": 3.16, "PBE0-D3(BJ)": 3.42, "r²SCAN-D4": 3.5, "B2GP-PLYP-D3(BJ)": 3.46}, "agreement": "They agree on its sign, and span 0.34 eV (11% of ωB97M-V's).", "of_which_eV": {"zero-point": -0.14, "spin–orbit": 0.0}, "dissociation_energy_of_Ti(OtBu)2⁻_into_these_in_ωB97M-V_eV": 3.85}, {"ion pair": "e⁻ + Ti(OtBu)2 → Ti(OtBu)⁺ + OtBu⁻ + e⁻", "eV": {"ωB97M-V": 9.11, "PBE0-D3(BJ)": 9.14, "r²SCAN-D4": 9.06, "B2GP-PLYP-D3(BJ)": 9.23}, "agreement": "They agree on its sign, and span 0.17 eV (2% of ωB97M-V's).", "of_which_eV": {"zero-point": -0.13, "spin–orbit": 0.0}}]}], "notes": ["In ωB97M-V the lowest dissociative ionisation here is e⁻ + Ti(OtBu)2 → Ti(OtBu) + OtBu⁺ (rearranged) + 2 e⁻, at 10.77 eV. Another is lower in PBE0-D3(BJ), r²SCAN-D4 and B2GP-PLYP-D3(BJ).", "Of the thresholds given, the lowest whose ion keeps its own bonds is e⁻ + Ti(OtBu)2 → Ti(OtBu)⁺ + OtBu + 2 e⁻, at 10.89 eV.", "In ωB97M-V the lowest dissociative attachment here is e⁻ + Ti(OtBu)2 → Ti(OtBu) + OtBu⁻, at 3.16 eV. It's the lowest in the other methods too."]}, "structures": [{"species": "Ti(OtBu)2", "spin": "triplet", "⟨S²⟩_in_ωB97M-V": 2.0, "spins_relaxed": ["singlet", "triplet"], "electronic_energies_of_other_low_spins_over_this_one_eV": {"singlet": {"ωB97M-V": 0.29, "PBE0-D3(BJ)": 0.47, "r²SCAN-D4": 0.42, "B2GP-PLYP-D3(BJ)": 0.38, "note": "This is a mixture of spins (⟨S²⟩ is 1.00 in ωB97M-V), so the pure singlet's gap may differ much. It's probably about twice as large."}}, "in_ωB97X-D3(BJ)": {"parts": [{"part": "Ti", "count": 1, "Hirshfeld_charge_e": 0.45, "Hirshfeld_spin": 1.95}, {"part": "OtBu", "count": 2, "distances_Å": {"Ti–O": 1.818}, "Hirshfeld_charge_e": -0.22, "Hirshfeld_spin": 0.03}], "angles_degrees": {"O–Ti–O": [166]}, "zero_point_energy_eV": 6.865, "atoms_Å": "Ti 0.000 0.000 0.000; C -2.375 -3.144 -0.277; C -1.058 -2.874 -1.011; C -1.270 -2.903 -2.528; C 0.009 -3.892 -0.597; O -0.606 -1.585 -0.654; H -2.772 -4.141 -0.526; H -3.126 -2.389 -0.557; H -2.219 -3.092 0.812; H -0.325 -2.677 -3.046; H -1.624 -3.892 -2.861; H -2.015 -2.147 -2.821; H 0.961 -3.670 -1.103; H -0.295 -4.918 -0.858; H 0.176 -3.844 0.491; C 1.026 3.701 1.299; C 1.118 2.315 1.946; C 0.257 2.253 3.211; C 2.575 1.967 2.268; O 0.627 1.365 1.025; H 1.399 4.483 1.979; H -0.020 3.930 1.043; H 1.623 3.727 0.374; H 0.306 1.245 3.653; H -0.794 2.472 2.965; H 0.599 2.981 3.963; H 2.635 0.958 2.705; H 3.007 2.685 2.984; H 3.180 1.983 1.348"}}, {"species": "Ti(OtBu)2⁺", "spin": "doublet", "⟨S²⟩_in_ωB97M-V": 0.75, "spins_relaxed": ["doublet", "quartet"], "starts_relaxed": {"by the learned potential": 32, "by DFT": 4}, "in_ωB97X-D3(BJ)": {"parts": [{"part": "Ti", "count": 1, "Hirshfeld_charge_e": 0.97, "Hirshfeld_spin": 1.01}, {"part": "OtBu", "count": 2, "distances_Å": {"Ti–O": 1.734}, "Hirshfeld_charge_e": 0.02, "Hirshfeld_spin": 0.0}], "angles_degrees": {"O–Ti–O": [127]}, "zero_point_energy_eV": 6.886, "atoms_Å": "Ti 0.000 0.000 0.000; C -2.687 -2.341 1.250; C -1.609 -2.722 0.240; C -2.204 -3.193 -1.083; C -0.621 -3.732 0.815; O -0.852 -1.509 -0.045; H -3.291 -3.224 1.506; H -3.360 -1.576 0.833; H -2.234 -1.955 2.177; H -1.410 -3.417 -1.811; H -2.790 -4.110 -0.923; H -2.873 -2.428 -1.505; H 0.180 -3.951 0.093; H -1.140 -4.673 1.047; H -0.171 -3.351 1.746; C -0.231 3.020 2.600; C 0.318 1.602 2.712; C -0.545 0.722 3.611; C 1.784 1.588 3.136; O 0.262 1.022 1.377; H -0.210 3.507 3.586; H -1.273 3.009 2.246; H 0.377 3.622 1.908; H -0.158 -0.308 3.636; H -1.588 0.707 3.257; H -0.540 1.114 4.640; H 2.173 0.558 3.164; H 1.886 2.019 4.142; H 2.397 2.185 2.444"}}, {"species": "Ti(OtBu)2⁻", "spin": "doublet", "⟨S²⟩_in_ωB97M-V": 0.77, "spins_relaxed": ["doublet", "quartet"], "electronic_energies_of_other_low_spins_over_this_one_eV": {"quartet": {"ωB97M-V": 0.71, "PBE0-D3(BJ)": 0.38, "r²SCAN-D4": 0.32, "B2GP-PLYP-D3(BJ)": 0.66}}, "starts_relaxed": {"by the learned potential": 56, "by DFT": 6}, "in_ωB97X-D3(BJ)": {"parts": [{"part": "Ti", "count": 1, "Hirshfeld_charge_e": -0.12, "Hirshfeld_spin": 1.03}, {"part": "OtBu", "count": 2, "distances_Å": {"Ti–O": 1.848}, "Hirshfeld_charge_e": -0.44, "Hirshfeld_spin": -0.02}], "angles_degrees": {"O–Ti–O": [179]}, "zero_point_energy_eV": 6.819, "atoms_Å": "Ti 0.000 0.000 0.000; C -0.867 -3.844 -0.733; C -1.048 -2.600 -1.618; C -2.534 -2.421 -1.970; C -0.220 -2.749 -2.905; O -0.609 -1.481 -0.923; H -1.203 -4.763 -1.244; H -1.441 -3.721 0.199; H 0.196 -3.952 -0.462; H -2.662 -1.514 -2.582; H -2.931 -3.289 -2.526; H -3.119 -2.289 -1.046; H -0.333 -1.844 -3.523; H -0.533 -3.629 -3.494; H 0.847 -2.850 -2.648; C 0.927 3.833 0.736; C 1.161 2.573 1.585; C 0.446 2.713 2.938; C 2.668 2.365 1.808; O 0.647 1.472 0.912; H 1.321 4.739 1.231; H -0.152 3.963 0.557; H 1.420 3.716 -0.243; H 0.595 1.797 3.531; H -0.637 2.835 2.773; H 0.821 3.579 3.512; H 2.831 1.447 2.394; H 3.124 3.218 2.341; H 3.172 2.238 0.836"}}], "notes_on_the_results": {"doubts": ["In the reference determinant of B2GP-PLYP-D3(BJ), Ti(OtBu)2⁻ is a mixture of spins (⟨S²⟩ is 1.03, against 0.75 for a pure doublet), which makes B2GP-PLYP-D3(BJ) less sure.", "The methods disagree on the spin of Ti(OtBu): the quartet is lower in PBE0-D3(BJ) and r²SCAN-D4, by up to 0.25 eV. The relaxed Ti(OtBu) is taken as the doublet in every method.", "In the reference determinant of B2GP-PLYP-D3(BJ), Ti(OtBu) is a mixture of spins (⟨S²⟩ is 1.40, against 0.75 for a pure doublet), which makes B2GP-PLYP-D3(BJ) less sure.", "In the reference determinant of B2GP-PLYP-D3(BJ), Ti(OtBu)2⁻ at the neutral's structure is a mixture of spins (⟨S²⟩ is 1.12, against 0.75 for a pure doublet), which makes B2GP-PLYP-D3(BJ) less sure."]}, "run_times": ["ωB97X-D3(BJ) relaxations of a neutral species, with its vibrations, and its single points in four functionals and with spin–orbit coupling, and its ions at that structure, its Hartree–Fock orbitals and its dipole in small fields, in PySCF (29 atoms): 3,654 s on 16 vCPUs (AMD EPYC).", "search over the ions' shapes, conformers and spins, with the learned potential OrbMol-v2, 3 runs (14 to 29 atoms): 59 to 177 s each on 4 vCPUs (AMD EPYC).", "ωB97X-D3(BJ) relaxations of a cation, with its vibrations, and its single points in four functionals and with spin–orbit coupling, in PySCF (29 atoms): 3,224 s on 16 vCPUs (AMD EPYC).", "ωB97X-D3(BJ) relaxations of an anion, with its vibrations, and its single points in four functionals and with spin–orbit coupling, in PySCF (29 atoms): 4,498 s on 16 vCPUs (AMD EPYC).", "search over shapes, conformers and spins, with the learned potential OrbMol-v2 (15 atoms): 52 s on 4 vCPUs (AMD EPYC).", "ωB97X-D3(BJ) relaxations of a neutral species, with its vibrations, and its single points in four functionals and with spin–orbit coupling, and its ions at that structure, its Hartree–Fock orbitals and its dipole in small fields, in PySCF (15 atoms): 1,837 s on 8 vCPUs (AMD EPYC).", "ωB97X-D3(BJ) relaxations of a cation, with its vibrations, and its single points in four functionals and with spin–orbit coupling, in PySCF (15 atoms): 2,001 s on 8 vCPUs (Intel Xeon).", "ωB97X-D3(BJ) relaxations of an anion, with its vibrations, and its single points in four functionals and with spin–orbit coupling, in PySCF (15 atoms): 1,456 s on 8 vCPUs (Intel Xeon).", "ωB97X-D3(BJ) relaxations of a cation, with its vibrations, and its single points in four functionals and with spin–orbit coupling, in PySCF, 2 runs (14 to 15 atoms): 403 to 421 s each on 4 vCPUs (AMD EPYC).", "ωB97X-D3(BJ) relaxations of a neutral species, with its vibrations, and its single points in four functionals and with spin–orbit coupling, and its ions at that structure, its Hartree–Fock orbitals and its dipole in small fields, in PySCF (14 atoms): 989 s on 4 vCPUs (AMD EPYC).", "ωB97X-D3(BJ) relaxations of an anion, with its vibrations, and its single points in four functionals and with spin–orbit coupling, in PySCF (14 atoms): 438 s on 4 vCPUs (AMD EPYC)."]}